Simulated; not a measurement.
{"formula": "TlMnBr2Cl", "space_group": "P4/mmm", "property": "Bader charges", "method": {"name": "r²SCAN+U+rVV10 (U = 1.7 eV on Mn), with Bader's analysis of the density", "program": "our DFT code", "known_error": "In our tests on over 100 crystals, our DFT code's and VASP's mean charges of an element differed by 0.01 e in the median, and by about 0.3 e at most, in perchlorates, where our DFT code's match a calculation with all the electrons."}, "notes": ["A Bader charge is not an oxidation state: in a salt it's usually smaller, and in an alloy it also counts how the atoms share the space.", "Our own script averages the atoms' charges, and gives any maximum of the density on a bond between two like atoms of a non-metal or metalloid to those atoms.", "The values leave out spin–orbit coupling.", "The remaining notes are on the crystal's structure and ground state.", "In our tests on five chlorides and bromides, the gap in r²SCAN with a U was up to 1.5 eV too narrow.", "With spin–orbit coupling a gap in r²SCAN+U+rVV10 is usually too narrow, so it needn't be nearer the real one than the gap without.", "r²SCAN+U+rVV10 can choose the wrong magnetic order, or give one to a crystal that really has none."], "structure": {"cell": {"a": 5.319, "c": 4.907}, "sites": [["Tl", "1a", 0, 0, 0], ["Mn", "1d", 0.5, 0.5, 0.5], ["Br", "2e", 0, 0.5, 0.5], ["Cl", "1c", 0.5, 0.5, 0]], "relaxed_in": "r²SCAN+U+rVV10 (U = 1.7 eV on Mn)", "starting_structure": "a calculated one from the Alexandria database"}, "values": {"mean_charges_e": {"Tl": 0.77, "Mn": 1.4, "Br": -0.71, "Cl": -0.76}, "mean_basin_volumes_Å3": {"Tl": 32.5, "Mn": 11.3, "Br": 33.3, "Cl": 28.4}}, "ground_state": {"method": "r²SCAN+U+rVV10", "program": "our DFT code", "energy_above_hull_meV_per_atom": 41, "magnetic_order": "antiferromagnetic"}, "run_times": {"this_property": ["Our DFT code, r²SCAN+U+rVV10 single point with Bader charges (10 atoms, 5×5×5 k-mesh, spin-polarised): 39 s on 4 vCPUs (Intel Xeon)."]}}